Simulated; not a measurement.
{"formula": "Ba2ZnGa4Si3", "space_group": "P-4m2", "property": "orbital make-up of the electronic states", "method": {"name": "r²SCAN, with Löwdin's projections of the states", "program": "our DFT code", "known_error": "In our tests on 61 crystals, our DFT code and VASP agreed within 0.05 eV on a centre and 1 point on a share nine times in ten, but another choice of orbitals often changes a share by 10 to 60% of itself, and typically moves a centre by 0.1 eV, or by 0.3 for an early metal's d and 0.7 for a metal's p."}, "notes": ["Our DFT code projects the states on free atoms' orbitals, made orthogonal by Löwdin's method, and our own script averages over energy, so counts and shares are approximate.", "A shell's centre is the mean energy of the middle 80% of its filled states, over all its element's atoms, and its marks are the means around their 10% and 90% points. Its count includes its share of the bonds, so a formally empty shell has one too.", "In our tests against measurement (in arXiv:1505.05245 and arXiv:2007.11150), r²SCAN put the d states of Zn and Cd 1.6 to 3.2 eV too high.", "Energies are from the Fermi level, and states are counted down to −17 eV. A shell may have gaps between its marks, so its centre is a mean and needn't be a level. Weight in a distant band can pull a mark far out, and the centre too.", "Densities of states are of both spins, and are converged to about 5%, except beside narrow peaks and in dips. Those at the Fermi level are averaged over about 0.1 eV, so beside a steep edge they take in its tail.", "The rest of the states lies in shells that aren't named, such as most elements' outer s, or in no orbital, as between the atoms. Most metals' empty p shells aren't projected on, so their neighbours' counts and shares take in part of that weight.", "The empty d shell of Ba is projected on for the shares, and not for the counts.", "The d shell of Ba is wide enough to take in part of the neighbours' states, so its weight at the Fermi level can be too high.", "These states are calculated without spin–orbit coupling, which would split Ba 5p."], "structure": {"cell": {"a": 4.624, "c": 10.093}, "sites": [["Ba", "2g", 0, 0.5, 0.2462], ["Zn", "1a", 0, 0, 0], ["Ga", "1c", 0.5, 0.5, 0.5], ["Ga", "1d", 0, 0, 0.5], ["Ga", "2g", 0, 0.5, 0.8756], ["Si", "1b", 0.5, 0.5, 0], ["Si", "2g", 0, 0.5, 0.6212]], "relaxed_in": "r²SCAN", "starting_structure": "a calculated one from the Alexandria database"}, "values": {"filled_shells": {"Ba 5p": {"electrons_per_atom": 5.9, "centre_eV": -13.87, "lower_mark_eV": -14.1, "upper_mark_eV": -12.3}, "Zn 3d": {"electrons_per_atom": 10.0, "centre_eV": -7.5, "lower_mark_eV": -7.8, "upper_mark_eV": -7.2}, "Ga 4s": {"electrons_per_atom": 1.3, "centre_eV": -6.56, "lower_mark_eV": -10.1, "upper_mark_eV": -1.8}, "Ga 4p": {"electrons_per_atom": 2.4, "centre_eV": -3.72, "lower_mark_eV": -9.9, "upper_mark_eV": -0.8}, "Si 3p": {"electrons_per_atom": 3.0, "centre_eV": -3.53, "lower_mark_eV": -7.9, "upper_mark_eV": -1.2}}, "states_at_the_fermi_level_per_eV_per_atom": 0.26, "mean_states_per_eV_per_atom_in_ranges_from_the_fermi_level": {"−1.5 to 0 eV": 0.33, "−0.3 to 0 eV": 0.27, "0 to 0.3 eV": 0.25, "0 to 1.5 eV": 0.41}, "shares_at_the_fermi_level_percent": {"Ga 4p": 36, "Si 3p": 18, "Ba 5d": 17, "Ga 4s": 12, "the rest": 16}, "states_at_the_fermi_level_per_eV_per_atom_of_its_element": {"Ba 5d": 0.22, "Zn 3d": 0.008, "Ga 4s": 0.078, "Ga 4p": 0.23, "Si 3p": 0.15}}, "ground_state": {"method": "r²SCAN", "program": "our DFT code", "energy_above_hull_meV_per_atom": 81, "magnetic_order": "none"}, "notes_on_the_results": {"notes": ["Within 1.5 eV of the Fermi level the density of states, per eV and atom and averaged over about 0.1 eV, is highest (0.63) at −1.05 eV. It stays above half of that from −1.28 to −0.88 eV. Within 1.5 eV of the Fermi level it is lowest (0.11) at −0.70 eV."]}, "run_times": {"this_property": ["Our DFT code, r²SCAN single point with density of states, 2 runs (10 atoms, 256 k-points, 1,372-point k-mesh for the density of states): 41 to 46 s each on 16 vCPUs (Intel Xeon).", "Of these, the runs added for the analysis of the shells (methods run: r²SCAN) used 12 vCPU-minutes.", "Of these, the runs added for the analysis of the Fermi level (methods run: r²SCAN) used 11 vCPU-minutes.", "A calculation may also rest on runs that weren't added for it."]}}